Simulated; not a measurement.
{"title": "Cl* + H* → HCl(g), with one atom from each of two neighbouring top atoms that aren't dimerised (GeH–Cl and GeH–H) on otherwise H-covered Si(001)-2×1, with its top two layers of Ge", "sort": "recombinative desorption", "process": "epitaxy on Si from the vapour, or its doping, pretreatment or contamination", "equation": "Cl* + H* → HCl(g)", "surface": "H-covered Si(001)-2×1, with its top two layers of Ge: rows of dimers, of which one in eight is opened into two units like those of the dihydride. Each dangling bond bears H, except at the reacting site. The site is two neighbouring top atoms that aren't dimerised (Ge and Ge), of which the first bears Cl and the second H. Each also has an outer H. In this step one atom leaves each of the two, so that they can dimerise. Both can instead leave one of them, which for H₂ on Si has a far lower barrier, so this needn't be the face's own. In the equation, * marks a group on the surface.", "series": [{"series": "recombinative desorption, as the top layers change (reaction: Cl* + H* → HCl(g); crystal: Si; face: (001)-2×1; cover of the other sites: H; site: two neighbouring top atoms that aren't dimerised)", "what_changes": "the top layers", "here": "with its top two layers of Ge, with one atom from each of two neighbouring top atoms that aren't dimerised (GeH–Cl and GeH–H)"}, {"series": "recombinative desorption, as the site changes (reaction: Cl* + H* → HCl(g); crystal: Si; face: (001)-2×1; cover of the other sites: H; top layers: with its top two layers of Ge)", "what_changes": "the site", "here": "with one atom from each of two neighbouring top atoms that aren't dimerised (GeH–Cl and GeH–H)"}, {"series": "recombinative desorption, as the reaction changes (crystal: Si; face: (001)-2×1; cover of the other sites: H; site: two neighbouring top atoms that aren't dimerised; top layers: with its top two layers of Ge)", "what_changes": "the reaction", "here": "Cl* + H* → HCl(g), with one atom from each of two neighbouring top atoms that aren't dimerised (GeH–Cl and GeH–H)"}], "method": {"slab": "The slab has 7 atomic layers, and was built at the bulk's r²SCAN+rVV10 lattice constants. Its lowest two layers are held, as is the underside's ending of H. The top's reconstruction and cover were chosen, and weren't tested against others. For this record DFT relaxed all but the 64 held atoms of the slab's 162 (Ge₃₂Si₈₀H₄₉Cl), in a periodic cell of 15.37 by 15.37 Å at 90° (2.36 nm²) that is 25 Å high.", "dft": "Plane-wave PAW DFT in our DFT code, with a cutoff of 510 eV (around which the plane waves fade out), the single k-point (0.25, 0.25), Gaussian smearing of 0.02 eV and a dipole correction. Each gas is one molecule in a box, at the same cutoff. Structures were converged on r²SCAN+rVV10's own forces, to 0.03 eV/Å unless a doubt says otherwise, by our optimiser, in which a learned potential only chooses the next point. Each energy is then a single point with a search for lower electronic states, magnetic ones included. The values in HSE06-D3(BJ), rev-vdW-DF2, RPBE and ωB97M-V are such single points on r²SCAN+rVV10's structures, and not those methods' own minima or saddles. RPBE has no dispersion term, so can put a state that dispersion binds, as it does a large adsorbed molecule, far too high.", "search": "Paths were searched with the potential PET-MAD (PET-MAD-S 1.6, learned from r²SCAN without spin), with D3(BJ) added. From 1 choice of reacting atoms it relaxed 283 poses with the bonds half made, tried to climb from 1 of them to saddles, and drove the bonds from 30 other starts, and found 31 paths, repeats included. One of the lowest paths was then tried in DFT. A path, or another reaction altogether, may exist.", "zero_point_terms": "They are harmonic, from the vibrations of 10 atoms at and around the reacting bonds, with all the others held. Each is for r²SCAN+rVV10's own states, and needn't suit a method whose value is between others."}, "known_errors": ["This sort of step missed our check against measurements. Against 6 measured barriers to the desorption of H₂ from Si, Ge and diamond, and of HCl and HBr from Ge, with zero-point terms added and the lowest of our mechanisms for each, r²SCAN+rVV10 was off by 0.33 eV on average (15% of their mean size), and too high in 4. On the same structures the error was 0.34 eV (15%) in HSE06-D3(BJ), 0.43 eV (19%) in rev-vdW-DF2, 0.49 eV (21%) in RPBE. Of 8 differences over 0.3 eV between those cases, r²SCAN+rVV10 had the right sign in 8, and was off by 0.63 eV (39%) on average. Most of the references rest on desorption peaks with an assumed prefactor, and are uncertain by about 15%. The largest misses, on diamond, are each for one mechanism. ", "In 94 random steps of this kind, a second search with two to four times the tries found a path more than 0.1 eV lower, or one with no barrier, in 6, where barriers averaged 1.0 eV. Six slower ones hadn't ended, and neither search can find a mechanism that wasn't among its routes.", "On our structures, mostly of non-metals, VASP's single points repeated 133 of r²SCAN+rVV10's barriers to 0.008 eV on average (1% of their mean size), and 159 reaction energies to 0.012 eV (1%). A finer k-mesh moved such values by under 0.01 eV on average (under 1%), and by 0.17 eV at most.", "Energies are electronic ones, extrapolated to no smearing, with no zero-point, thermal or entropy terms and no spin–orbit coupling. They hold for this slab and coverage, and the slab's size wasn't varied for this case."], "reacting_bonds": {"where_the_product's_search_began": "the two groups join and leave", "bonds_to_form": ["Cl162–H161"], "bonds_to_break": ["Ge12–H161"], "pairs_that_the_search_drew_together": ["Ge11–Ge12"], "bonds_free_to_break_or_stay": ["Ge11–Cl162"]}, "outcome": "No path for this step was found, so the barrier is unknown. One search ended thus: “It reacted in another way first.” The product is the lowest that a separate search with the potential found, relaxed by DFT.", "values": [{"quantity": "barrier", "definition": "No path was found.", "eV": null}, {"quantity": "reaction energy", "definition": "The energy of the products apart less that of the surface before the step. It's negative where the step releases energy.", "eV": {"r²SCAN+rVV10": 0.5, "HSE06-D3(BJ)": 0.52, "rev-vdW-DF2": 0.44, "RPBE": 0.02, "ωB97M-V": 0.53}, "agreement": "The slab's 4 methods with dispersion agree on the sign, and span 0.09 eV, or 18% of r²SCAN+rVV10's value.", "zero_point_term_to_add_eV": {"r²SCAN+rVV10": -0.06}}], "states": {"about": "All of these are r²SCAN+rVV10's, unless a key names another method. An atom's number is its place in the cell, and a bonded neighbour is any atom within about 1.3 times the sum of the covalent radii, which at a saddle can be a mere contact. Energies count from the surface before the step, with any arriving gas far away. Stiff vibrations are the harmonic ones above 1300 cm⁻¹, of the atoms around the reacting bonds alone. Bader's charges are left out where their basins were doubtful, and on a slab with covalent bonds between like atoms, where their signs can mislead. Löwdin's are on another scale, and are too positive by the electrons that their orbitals miss, as their mean shows. A slab's gap and edges are those of the whole thin slab at its k-points, surface states and underside included, so they aren't the material's own. Those points omit Γ, so they can overstate even the slab's gap, and serve only to compare states. Where a molecule has no bound empty level, its LUMO is a state of its box. The dipole is the whole cell's, and is positive where its positive end is on top.", "in_order": [{"state": "the surface before the step", "is": "a minimum", "energy_eV": 0.0, "lengths_Å": {"Cl162–H161": 2.61, "Ge12–H161": 1.52, "Ge11–Ge12": 4.36, "Ge11–Cl162": 2.18}, "stiff_vibrations_per_cm": [2085, 2092, 2153], "bonded_neighbours_Å": {"Ge11": "H145 1.53, Cl162 2.18, Ge23 2.41, Ge27 2.41", "Ge12": "H161 1.52, H146 1.53, Ge28 2.40, Ge24 2.40", "H161": "Ge12 1.52", "Cl162": "Ge11 2.18"}, "loewdin_charges_e": {"Ge11": 0.39, "Ge12": 0.18, "H161": -0.01, "Cl162": -0.27, "mean of all atoms": 0.04}, "gap_eV": {"r²SCAN+rVV10": 1.86, "HSE06-D3(BJ)": 2.29}, "band_edges_from_the_vacuum_eV": {"r²SCAN+rVV10": {"highest_filled": -5.23, "lowest_empty": -3.36}, "HSE06-D3(BJ)": {"highest_filled": -5.43, "lowest_empty": -3.14}}, "dipole_e_Å": 0.07}, {"state": "the surface after the step", "is": "a minimum", "lengths_Å": {"Ge11–Ge12": 2.48}, "stiff_vibrations_per_cm": [2061, 2066], "bonded_neighbours_Å": {"Ge11": "H145 1.54, Ge23 2.41, Ge27 2.41, Ge12 2.48", "Ge12": "H146 1.54, Ge28 2.41, Ge24 2.41, Ge11 2.48"}, "loewdin_charges_e": {"Ge11": 0.1, "Ge12": 0.1, "mean of all atoms": 0.04}, "gap_eV": {"r²SCAN+rVV10": 1.86, "HSE06-D3(BJ)": 2.29}, "band_edges_from_the_vacuum_eV": {"r²SCAN+rVV10": {"highest_filled": -5.06, "lowest_empty": -3.2}, "HSE06-D3(BJ)": {"highest_filled": -5.26, "lowest_empty": -2.97}}, "dipole_e_Å": 0.27}, {"state": "the leaving gas", "is": "a molecule of HCl", "lengths_Å": {"Cl162–H161": 1.28}, "stiff_vibrations_per_cm": [2972], "bonded_neighbours_Å": {"H161": "Cl162 1.28", "Cl162": "H161 1.28"}, "loewdin_charges_e": {"H161": 0.28, "Cl162": -0.19, "mean of all atoms": 0.05}, "homo_lumo_gap_eV": {"r²SCAN+rVV10": 7.77, "HSE06-D3(BJ)": 8.29}}]}, "structures": {"about": "Positions in Å of the reacting groups and the atoms that hold them, with the vacuum along +z. The slab is periodic in its plane, so two bonded atoms may be printed a cell apart. The minima and saddles are r²SCAN+rVV10's.", "the surface before the step": "Ge11 7.32 7.69 15.14; Ge12 11.68 7.69 15.22; Ge23 7.74 5.73 13.81; Ge24 11.50 5.77 13.80; Ge27 7.74 9.65 13.81; Ge28 11.50 9.61 13.80; H145 5.82 7.69 15.47; H146 13.08 7.69 15.86; H161 10.64 7.69 16.33; Cl162 8.17 7.68 17.16", "the surface after the step": "Ge11 8.37 7.69 15.12; Ge12 10.85 7.69 15.12; Ge23 7.77 5.77 13.80; Ge24 11.45 5.77 13.80; Ge27 7.77 9.61 13.80; Ge28 11.45 9.61 13.80; H145 7.77 7.69 16.54; H146 11.44 7.69 16.54"}, "run_times": ["relaxations with the learned potential PET-MAD and D3(BJ) (162 atoms): 36 s on 8 vCPUs (Intel Xeon).", "search for the step's paths with the learned potential PET-MAD and D3(BJ), 2 runs (162 atoms): 1,776 to 4,295 s each on 16 vCPUs (AMD EPYC).", "r²SCAN+rVV10 relaxation in our DFT code, with the learned potential PET-MAD choosing the steps, 2 runs (160 to 162 atoms): 86 to 179 s each on 16 vCPUs (AMD EPYC).", "r²SCAN+rVV10 single point in our DFT code, with a search for lower electronic states, 3 runs (160 to 162 atoms): 170 to 539 s each on 16 vCPUs (AMD EPYC, Intel Xeon).", "r²SCAN+rVV10 search for saddles and their ends in our DFT code, with the learned potential PET-MAD choosing the steps, 2 runs (162 atoms): 3,296 to 3,498 s each on 16 vCPUs (AMD EPYC).", "search for the lowest product with the learned potential PET-MAD and D3(BJ) (162 atoms): 274 s on 16 vCPUs (AMD EPYC).", "r²SCAN+rVV10 relaxation of a molecule in our DFT code, with the learned potential PET-MAD choosing the steps (2 atoms): 27 s on 8 vCPUs (AMD EPYC).", "r²SCAN+rVV10 single point of a molecule in our DFT code, with a search for lower electronic states (2 atoms): 20 s on 8 vCPUs (AMD EPYC).", "rev-vdW-DF2 single point of a molecule in our DFT code, with a search for lower electronic states (2 atoms): 19 s on 8 vCPUs (AMD EPYC).", "RPBE single point of a molecule in our DFT code, with a search for lower electronic states (2 atoms): 9 s on 8 vCPUs (AMD EPYC).", "HSE06-D3(BJ) single point of a molecule in our DFT code, with a search for lower electronic states (2 atoms): 18 s on 8 vCPUs (AMD EPYC).", "ωB97M-V single point of a molecule in our DFT code, with a search for lower electronic states (2 atoms): 50 s on 8 vCPUs (AMD EPYC).", "rev-vdW-DF2 single point in our DFT code, with a search for lower electronic states, 2 runs (160 to 162 atoms): 133 to 144 s each on 16 vCPUs (AMD EPYC).", "RPBE single point in our DFT code, with a search for lower electronic states, 2 runs (160 to 162 atoms): 89 to 96 s each on 16 vCPUs (AMD EPYC).", "HSE06-D3(BJ) single point in our DFT code, with a search for lower electronic states, 2 runs (160 to 162 atoms): 27 to 29 s each on one H200.", "ωB97M-V single point in our DFT code, with a search for lower electronic states, 2 runs (160 to 162 atoms): 84 to 87 s each on one H200.", "r²SCAN+rVV10 force constants by finite differences in our DFT code, 2 runs (160 to 162 atoms): 785 to 1,510 s each on 16 vCPUs (AMD EPYC).", "r²SCAN+rVV10 force constants by finite differences in our DFT code (2 atoms): 31 s on 8 vCPUs (AMD EPYC)."]}